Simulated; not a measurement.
{"formula": "LiCeSn2", "space_group": "Cmcm", "property": "plasma frequency and Fermi velocity", "method": {"name": "r²SCAN", "program": "The DFT code and BoltzTraP2 26.3.1", "known_error": "In our tests on 28 metals, its plasma frequencies missed the measured ones by 13% in the median and were mostly too high, most of all in the magnets Fe and FeSn, at 1.7 and 2.6 times the measured."}, "notes": ["BoltzTraP2 interpolated the bands from 12600 irreducible k-points. The sums over the Fermi surface are at 300 K, without spin–orbit coupling. The plasma frequency is Drude's, unscreened. All electrons are taken to have one mean free path λ, which isn't calculated. Correlations that make electrons heavier are left out.", "These are the figures of the magnetic order that is given, and can change much with that order.", "Where Ce's 4f states lie at the Fermi level, their correlation can make the real velocity and plasma frequency far lower.", "The remaining notes are on the crystal's structure and ground state.", "A real form can lie above another if it is made at high pressure or temperature. DFT can also misrank two forms, as r²SCAN puts rutile above anatase, and hcp Co above bcc.", "r²SCAN leaves the 4f electron of trivalent Ce at the Fermi level, which can make an insulator a metal. A partly filled 4f shell has several states in r²SCAN, and a calculation can end in one that is up to 0.1 eV per atom above the lowest.", "r²SCAN can give a metal moments that are too large, or that the real one lacks, and can choose the wrong order."], "caution": "The crystal's structure or ground state is in some doubt; see the notes after the results.", "values": {"plasma_frequency_eV": 2.51, "rms_fermi_velocity_1e5_m_per_s": 4.0, "resistivity_times_mean_free_path_1e-16_ohm_m2": 35.4, "lowest_plasma_frequency_eV": 1.09, "highest_plasma_frequency_eV": 2.98, "resistivity_times_mean_free_path_along_best_axis_1e-16_ohm_m2": 25.4, "resistivity_times_mean_free_path_along_worst_axis_1e-16_ohm_m2": 132}, "structure": {"cell": {"a": 4.559, "b": 19.09, "c": 4.555}, "sites": [["Li", "4c", 0, 0.176, 0.25], ["Ce", "4c", 0, 0.3927, 0.25], ["Sn", "4c", 0, 0.0433, 0.25], ["Sn", "4c", 0, 0.7502, 0.25]], "relaxed_in": "r²SCAN", "starting_structure": "a calculated one from the Materials Project"}, "ground_state": {"method": "r²SCAN", "program": "dft", "energy_above_hull_meV_per_atom": 6, "magnetic_order": "antiferromagnetic", "kind_of_order_is_decided_in_this_method": false}, "notes_on_the_results": {"notes": ["The plasma frequency is 2.98 eV along a, 2.96 along c and 1.09 along b, with a root mean square of 2.51. On their own k-mesh, these sums have 0.37 states per eV and atom at the Fermi level.", "The resistivity times λ is 25.4 × 10⁻¹⁶ Ω m² along c, 26.4 along a and 132 along b, with a harmonic mean of 35.4.", "The remaining notes are on the crystal's structure and ground state.", "The crystal lies 6 meV per atom above another structure of this formula, one built by analogy with a form of LiCeGe₂, in space group Pnma.", "The magnetic order is undecided, since the lowest states are too close to rank with confidence."]}, "run_times": {"this_property": ["r²SCAN single point with band energies, 38 runs (16 atoms, 384 k-points, spin-polarised): from 1.8 min (bands at 118 k-points) to 20 min (bands at 560 k-points) on 16 vCPUs (AMD EPYC), summing to 3.2 h.", "BoltzTraP2, band interpolation and Boltzmann transport, 5 runs (16 atoms): from 4 s (24 bands, 48 irreducible k-points) to 29 s (26 bands, 1,680 irreducible k-points) on 4 vCPUs (AMD EPYC), summing to 52 s.", "BoltzTraP2, band interpolation and Boltzmann transport, 2 runs (16 atoms, 26 bands): 94 s (4,620 irreducible k-points) and 9.2 min (12,600 irreducible k-points) on 32 vCPUs.", "Together these used 57 vCPU-hours."]}}